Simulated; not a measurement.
{"formula": "CaRh2As2", "space_group": "I4/mmm", "property": "Bader charges", "method": {"name": "r²SCAN, with Bader's analysis of the density", "program": "our DFT code", "known_error": "In our tests on over 100 crystals, our DFT code's and VASP's mean charges of an element differed by 0.01 e in the median, and by about 0.3 e at most, in perchlorates, where our DFT code's match a calculation with all the electrons."}, "notes": ["A Bader charge is not an oxidation state: in a salt it's usually smaller, and in an alloy it also counts how the atoms share the space.", "Our own script averages the atoms' charges, and gives any maximum of the density on a bond between two like atoms of a non-metal or metalloid to those atoms.", "Electrons between the atoms, as in an electride, count as an atom's unless the density has a maximum there."], "caution": "The crystal's structure or ground state is in some doubt; see the notes after the results.", "values": {"mean_charges_e": {"Ca": 1.44, "Rh": -0.38, "As": -0.34}, "mean_basin_volumes_Å3": {"Ca": 13.5, "Rh": 18.6, "As": 19.7}}, "structure": {"cell": {"a": 4.156, "c": 10.433}, "sites": [["Ca", "2a", 0, 0, 0], ["Rh", "4d", 0, 0.5, 0.25], ["As", "4e", 0, 0, 0.3754]], "relaxed_in": "r²SCAN", "starting_structure": "a calculated one from the Open Quantum Materials Database"}, "ground_state": {"method": "r²SCAN", "program": "our DFT code", "energy_above_hull_meV_per_atom": 38, "magnetic_order": "antiferromagnetic", "kind_of_order_is_decided_in_this_method": false}, "notes_on_the_results": {"notes": ["The remaining notes are on the crystal's structure and ground state.", "The magnetic order is undecided, since the lowest states are too close to rank with confidence. DFT often gives a metal weak moments that the real one lacks, so this one's may not be real."]}, "run_times": {"this_property": ["Our DFT code, r²SCAN single point with Bader charges (10 atoms, 486 k-points, spin-polarised): 69 s on 4 vCPUs (Intel Xeon)."]}}